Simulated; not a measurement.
{"material": "amorphous Zn₄₆In₂₆Zr₁₅Ga₁₃ oxide", "nominal_atomic_percent": {"Ga": 5.54, "In": 11.09, "O": 57.36, "Zn": 19.62, "Zr": 6.4}, "how_its_cells_were_made": "The learned potential PET-MAD-S 1.6 cooled 6 melts of about 100 atoms (starting temperature 2900 to 3200 K) at 64 to 190 K/ps, with its pressure corrected to DFT's, to 45% of their starting temperature, and then to 300 K in a few ps. VASP, in r²SCAN+rVV10 without spin, then relaxed each glass's atoms and volume at 0 K. Springs kept the hot anions from pairing. So fast a quench leaves more disorder than a real glass has, and the composition may really crystallise or unmix.", "cell": "Number 2 of 6. One cell's values scatter about the glass's.", "atoms_in_the_cell": {"Ga": 6, "In": 12, "O": 59, "Zn": 20, "Zr": 6}, "structure": {"method": "A learned potential's quench, last relaxed in r²SCAN+rVV10 by our DFT code.", "cubic_cell_side_angstrom": 10.97, "positions_angstrom": {"Ga": [[7.2, 4.38, 8.85], [7.71, 3.17, 6.0], [2.85, 5.04, 5.17], [5.61, 4.14, 3.73], [0.17, 7.02, 5.65], [7.36, 6.51, 2.35]], "In": [[9.49, 5.86, 7.89], [2.3, 6.51, 8.12], [3.94, 6.12, 1.89], [6.52, 2.34, 0.59], [2.85, 9.98, 8.38], [2.98, 2.02, 5.57], [10.73, 2.98, 5.74], [10.76, 5.57, 2.93], [6.67, 10.3, 8.81], [5.52, 6.46, 7.13], [8.55, 10.79, 5.71], [1.97, 8.33, 0.29]], "O": [[9.07, 4.46, 6.21], [3.49, 2.37, 7.64], [5.3, 2.79, 2.24], [8.69, 5.75, 3.33], [0.03, 2.5, 7.84], [7.06, 3.12, 4.28], [2.07, 8.22, 9.2], [2.44, 10.33, 0.64], [4.64, 9.81, 9.46], [2.94, 10.6, 6.44], [6.61, 3.22, 7.48], [5.32, 8.4, 6.32], [9.74, 7.64, 9.07], [1.75, 3.71, 6.03], [4.33, 7.85, 0.78], [8.15, 6.54, 0.67], [10.88, 7.7, 3.6], [6.63, 8.1, 3.0], [1.02, 1.31, 4.93], [5.83, 3.82, 9.92], [4.03, 9.02, 3.95], [8.99, 4.31, 9.37], [1.49, 9.86, 3.38], [6.62, 10.73, 4.6], [10.54, 10.3, 6.76], [5.87, 5.42, 2.37], [3.56, 5.89, 6.64], [4.58, 6.54, 9.05], [3.72, 6.41, 3.97], [10.89, 5.39, 0.9], [2.28, 4.76, 9.26], [10.71, 0.51, 1.8], [1.51, 8.28, 5.8], [1.5, 0.27, 9.22], [6.8, 1.16, 9.81], [8.31, 3.32, 1.03], [4.11, 0.8, 4.35], [4.93, 10.86, 1.86], [2.15, 1.67, 1.91], [7.6, 1.06, 2.14], [4.25, 1.83, 10.5], [8.92, 1.8, 5.89], [9.95, 0.77, 10.13], [8.66, 9.55, 1.38], [9.37, 7.29, 6.14], [10.39, 3.38, 3.55], [7.12, 8.74, 10.1], [1.25, 5.86, 4.48], [9.29, 10.05, 3.97], [0.78, 2.78, 10.66], [7.32, 6.02, 8.1], [6.28, 5.78, 5.21], [3.28, 4.56, 0.76], [4.0, 3.73, 4.53], [10.88, 8.66, 0.64], [0.48, 6.01, 7.23], [7.94, 9.75, 7.35], [2.04, 7.12, 1.96], [5.5, 0.44, 7.33]], "Zn": [[8.91, 0.54, 0.78], [1.12, 10.35, 5.53], [5.33, 7.96, 10.09], [5.8, 1.14, 3.27], [0.57, 1.83, 3.07], [10.85, 0.56, 8.18], [1.4, 4.55, 0.07], [5.39, 7.44, 4.49], [4.15, 4.86, 9.96], [8.2, 6.02, 5.18], [3.61, 2.71, 1.28], [9.59, 8.78, 7.55], [1.8, 3.3, 8.09], [5.05, 9.0, 2.17], [4.24, 10.92, 0.06], [8.55, 2.84, 2.91], [3.04, 0.03, 2.75], [10.07, 2.7, 9.6], [7.55, 10.01, 2.95], [9.15, 4.84, 0.37]], "Zr": [[1.01, 0.86, 0.16], [2.2, 7.92, 3.89], [4.89, 10.25, 5.65], [10.55, 9.46, 2.57], [5.18, 2.04, 8.61], [8.93, 8.17, 10.83]]}}, "density": {"method": "The volume that VASP's r²SCAN+rVV10 gave after the learned potential's quench.", "known_error": "It was 4% from the measured density (root mean square) in 45 oxide glasses and dense films.", "g_per_cm3": 5.78}, "thermal_conductivity": {"method": "Calculated by the harmonic theory of Allen and Feldman, in r²SCAN+rVV10 without spin, by our plane-wave PAW DFT code. That relaxed the cell's atoms again at its volume, to 0.003 eV/Å, and found its force constants by perturbation theory, at 500 eV and Γ. They were interpolated to 4×4×4 wavevectors, with the long-ranged forces of the Born charges. A mode's diffusivity sums its couplings to the others by the heat flux, and we gave that sum's delta function a Gaussian's standard deviation of 0.95 meV, which is four spacings of the lower half of the modes. The modes have Bose–Einstein statistics, and the structure is frozen at every temperature. Anharmonicity, the long free paths of sound waves, any electrons' heat and a film's interfaces are left out.", "known_error": "It usually reads low, and it failed its check on films. For about 55 bulk oxide glasses at room temperature, it gave a median 0.8 of the measured value, and 0.65 to 1.1 for eight in ten. About a quarter of those were measured as diffusivities, which we multiplied by our own heat capacities. For 19 oxide and nitride films the median was 0.8 too, but that range was 0.5 to 1.6, and it predicted the changes between one laboratory's films no better than assuming none. In–Zn and In–Ga–Zn oxides read 0.45 to 0.75, and no oxide of Hf or Zr could be checked. Other temperatures are nearly unchecked, and the cold values can be much lower still, as Si₃N₄'s was at 100 K.", "at_300_k_w_per_m_k": 0.8, "along_x_y_and_z_at_300_k_w_per_m_k": [0.846, 0.756, 0.797], "by_temperature_w_per_m_k": {"100 K": 0.459, "150 K": 0.599, "200 K": 0.693, "250 K": 0.756, "300 K": 0.8, "400 K": 0.852, "500 K": 0.88, "600 K": 0.896}}, "dielectric_response": {"method": "Perturbation theory in r²SCAN+rVV10 by our DFT code, on a shifted 2×2×2 mesh, with the ions' part from the harmonic modes at Γ. One soft mode can dominate that part in a cell.", "known_error": "These weren't themselves checked against measurements. In 356 oxide cells both constants were a median 2% above those of a method in VASP, whose static constant erred by about 25% against measured oxides. That one was 1.6 to 1.8 times too high for five of nine films with much La or Zr, and only 0.4 to 0.6 of the four highest measured constants, those of Nb₂O₅, SrTa₂O₆, LaLuO₃ and a bismuth borate.", "electronic_dielectric_constant": 4.14, "static_dielectric_constant": 16.9, "mean_born_charges_e": {"Ga": 2.93, "In": 3.23, "O": -2.17, "Zn": 2.13, "Zr": 4.85}}, "notes_on_the_results": {"remarks": ["1 of the 6 melts showed Bragg peaks at first, and ended amorphous only when cooled again, faster."]}, "run_times": ["r²SCAN+rVV10 relaxation, perturbation theory with a field and Allen–Feldman sums in our DFT code (103 atoms): 738 s on 16 vCPUs (AMD EPYC)."]}